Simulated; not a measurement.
{"formula": "Pd9PtIn2", "space_group": "P4/mmm", "property": "plasma frequency and Fermi velocity", "method": {"name": "r²SCAN", "program": "The DFT code and BoltzTraP2 26.3.1", "known_error": "In our tests on 28 metals, its plasma frequencies missed the measured ones by 13% in the median and were mostly too high, most of all in the magnets Fe and FeSn, at 1.7 and 2.6 times the measured."}, "notes": ["BoltzTraP2 interpolated the bands from 4800 irreducible k-points. The sums over the Fermi surface are at 300 K, without spin–orbit coupling. The plasma frequency is Drude's, unscreened. All electrons are taken to have one mean free path λ, which isn't calculated. Correlations that make electrons heavier are left out."], "values": {"plasma_frequency_eV": 3.8, "rms_fermi_velocity_1e5_m_per_s": 3.0, "resistivity_times_mean_free_path_1e-16_ohm_m2": 12.4, "lowest_plasma_frequency_eV": 3.1, "highest_plasma_frequency_eV": 4.1, "resistivity_times_mean_free_path_along_best_axis_1e-16_ohm_m2": 10.9, "resistivity_times_mean_free_path_along_worst_axis_1e-16_ohm_m2": 17.2}, "structure": {"cell": {"a": 3.966, "c": 11.909}, "sites": [["Pd", "1a", 0, 0, 0], ["Pd", "2e", 0, 0.5, 0.5], ["Pd", "2g", 0, 0, 0.3307], ["Pd", "4i", 0, 0.5, 0.1637], ["Pt", "1c", 0.5, 0.5, 0], ["In", "2h", 0.5, 0.5, 0.3312]], "relaxed_in": "r²SCAN", "starting_structure": "a calculated one from the Alexandria database"}, "ground_state": {"method": "r²SCAN", "program": "dft", "energy_above_hull_meV_per_atom": 21, "magnetic_order": "none"}, "notes_on_the_results": {"notes": ["The plasma frequency is 4.10 eV in the ab plane and 3.10 along c, with a root mean square of 3.80. On their own k-mesh, these sums have 0.96 states per eV and atom at the Fermi level.", "The resistivity times λ is 10.9 × 10⁻¹⁶ Ω m² in the ab plane and 17.2 along c, with a harmonic mean of 12.4."]}, "run_times": {"this_property": ["r²SCAN single point with band energies (12 atoms, 256 k-points, bands at 56 k-points): 29 s on 4 vCPUs (Intel Xeon).", "r²SCAN single point with band energies, 18 runs (12 atoms, 256 k-points): from 15 s (bands at 126 k-points) to 31 s (bands at 686 k-points) on 16 vCPUs, summing to 7.1 min.", "BoltzTraP2, band interpolation and Boltzmann transport, 5 runs (12 atoms, 12 bands): from 4 s (56 irreducible k-points) to 29 s (1,800 irreducible k-points) on 4 vCPUs (AMD EPYC), summing to 58 s.", "BoltzTraP2, band interpolation and Boltzmann transport (12 atoms, 12 bands, 4,800 irreducible k-points): 3.4 min on 32 vCPUs (AMD EPYC).", "Together these used 3.8 vCPU-hours."]}}